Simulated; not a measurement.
{"step": "Rh(hfac)(CO)2* → Rh(hfac)(CO)* + CO*", "covered_by": "NH*, 10 in the cell, or 5.6 a nm²", "abbreviations": {"hfac": "hexafluoroacetylacetonate, C5HO2F6"}, "face": "Rh(211)", "about": "Part of a network of reactions for the thermal atomic layer deposition of Rh on itself. The slab was cut from the crystal at rev-vdW-DF2's lattice (a = 3.811 Å), and is 8.4 Å thick, with its lowest 50% of atoms held. It has (111) terraces three atoms wide, between (100) steps. In rev-vdW-DF2's tests of this slab with Cl, CO and an adatom, a finer k-mesh than the energies' moved an energy of adsorption by up to 0.02 eV (1.3%), a wider cell (where the site was the same) by 0.006 eV (0.4%), and more held layers by 0.03 eV (1.7%), where the percentages are of those energies' mean size. The clean slab has no moment in rev-vdW-DF2, but r²SCAN+rVV10 has a magnetic state that is 2 meV an atom lower, which isn't used.", "method": "Plane-wave PAW DFT in our DFT code. rev-vdW-DF2 made the structures and vibrations, from starts that learned potentials proposed, and r²SCAN+rVV10, optB88-vdW and RPBE are single points on those structures. optB88-vdW is close kin to rev-vdW-DF2, so their agreement shows little. RPBE has no dispersion, so it binds large fragments too weakly, to the slab and to each other. A star marks what is adsorbed. Energies are electronic, with no zero-point energy unless they say so. PET-MAD ran with D3 dispersion. The slab is Rh120, with its lowest 60 atoms held, in a cell of 1.78 nm² by 27.5 Å, with a dipole correction. Its k-mesh is 2×2 shifted for structures and 2×2 shifted for energies, which are extrapolated from a Gaussian smearing of 0.2 eV. Each energy had a search for lower electronic states. rev-vdW-DF2's also tested for a magnet, and the other methods have spin only where it found one. In a bond or a structure the slab's atoms are marked (s) and the layer's (l), and z is from the slab's highest atom under the layer alone. Atoms count as bonded within 1.22 times the sum of their covalent radii plus 0.1 Å, and hollows of different stacking aren't told apart. Wavenumbers are with the slab held still, so by the reduced mass the stretch of a bond to one of its atoms is too low, by up to about half where that atom is much the lighter. The layer is held still too, so the stretch of a heavy atom's bond to one of its light atoms can be several times too low. The layer's copies are spectators, and whatever the equation names is added to them. Every structure has that same count, which stay whole on the slab but are arranged anew, and its energy is taken against the layer alone, as its own search arranged it, which needn't be the lowest way. What is added can squeeze the spectators into the rest of a small cell, which can cost more than on a wide face at this coverage. Only a metal atom that is added, bare or in a complex, may bond to spectators, and not if one of its ligands is their like. Any other bond to one counts as another species, and so as another step. Whether such a layer would form, or last at a process's temperature, isn't tested here. Each reactant and product is at its lowest found, in a cell of its own with the whole layer. But Rh(hfac)(CO)2* was sought by landing the free molecule, so a lower form may lie behind a barrier. A path may pass through such a form, and the values still count from the given one.", "the_layer_alone_in_rev-vdW-DF2": {"copies_by_their_bonds": {"N to 3 Rh": 6, "N to 4 Rh": 4}}, "search": "The learned potential PET-MAD began 18 scans and 40 guesses with the bonds half made, tried tops in 80 further arrangements of the spectators, and refined the lowest. DFT tried 3 of its lowest paths, and a lower one may exist. Moves between sites, of the spectators too, are taken to be faster than the step.", "known_errors": ["Against 15 barriers of small molecules on Ru, Rh, Ir and NiAl, derived from measurements (three are those of functionals that match molecular beams, one of them RPBE), the mean absolute error was 0.41 eV (46% of the mean size) in rev-vdW-DF2, 0.50 (55%) in r²SCAN+rVV10, 0.35 (39%) in optB88-vdW and 0.16 (18%) in RPBE. On average rev-vdW-DF2 put the 7 from the gas 0.56 eV (77%) too low, the 5 splittings on the surface 0.29 eV (31%) too low and the 3 recombinations 0.28 eV (22%) too high. In rev-vdW-DF2, 29 differences between them of over 0.2 eV (0.87 on average) were 58% off, and 86% had the right sign. So rev-vdW-DF2 missed our pass mark (0.2 eV and 25%, with differences under 50% off and 85% right in sign). RPBE met it. Trends between faces are barely tested. No measured case had a halogen, a precursor or a large ligand, or was on Mo or a silicide.", "In all 26 whole reactions that were checked against tabulated enthalpies (of metal halides, carbonyls and RuO₄), all four methods put the way from the gaseous precursor to the film too far uphill, by a mean 1.6 to 1.9 eV a molecule (47% to 57% of the mean size). Their spread doesn't show this error, and how it's shared among the steps is unknown.", "That check is of clean faces. Among spectators only two values were checked, water's binding among O on Ru and CO's barrier to burning among O on Rh (with 0.44 of a layer, against the measured 0.5), and the mean absolute error was 0.18 eV (20% of the mean size) in rev-vdW-DF2, 0.33 (37%) in r²SCAN+rVV10, 0.18 (21%) in optB88-vdW and 0.27 (30%) in RPBE. These are too few for a pass.", "A lower arrangement may exist. A fragment that is no step's reactant has seldom had such a start.", "Of 161 random states and tops on covered faces, a search twice as long from another seed found one lower by over 0.1 eV for 29 (18%), by 1.12 eV at most, and only a higher one for 25. It found one for 1 of the 2 that had none.", "In 14 random cases with no spin in the narrower cells, VASP's r²SCAN+rVV10 gave the saddles' heights over their two ends within 0.008 eV of this program's on average (1.0% of their mean size), and 0.04 eV at worst."], "outcome": "The top is a saddle that was converged on DFT's forces, with a negative curvature along its mode. DFT relaxations from its two sides gave the structures before and after it. Those could stop at 0.05 eV/Å, so either may be a shelf and no true minimum.", "top_above_the_reactants_eV": {"covered": {"rev-vdW-DF2": 0.1, "r²SCAN+rVV10": 0.27}}, "top_above_the_free_molecule_eV": {"covered": {"rev-vdW-DF2": -2.5, "r²SCAN+rVV10": -3.07, "optB88-vdW": -2.63, "RPBE": -0.46, "range": "2.61 eV, 121% of their mean size (0.57 eV without RPBE)", "signs": "agree"}, "clean": {"rev-vdW-DF2": -3.77, "r²SCAN+rVV10": -4.64, "optB88-vdW": -3.74, "RPBE": -0.91}}, "entrance": "PET-MAD pressed the molecule through the layer onto the slab and lifted it off in several ways, and DFT relaxed only the highest point of the lowest one or two, with the height of its centre held and springs that keep its bonds from stretching far, which can raise it. A point whose layer then moved by over 0.8 Å is passed over, so the easiest way in may be lower. It lay 3.2 Å from the slab, and at -0.52 eV against the free molecule in rev-vdW-DF2. So no clear barrier over the gas was seen, but the potential may hide one further in.", "rates": {"about": "By transition-state theory, at kT/h over the highest in free energy of the top and the two sides, with no tunnelling, diffusion or count of equivalent paths. Where two fragments meet, a constant is per site, and is to be multiplied by both coverages. The adsorbate's atoms vibrate harmonically on a rigid slab, with imaginary modes and those under 50 cm⁻¹ raised to that, which understates the entropy of what is loosely bound. They leave out the layer's own vibrations and the entropy of its arrangements. The products apart have no energy here, so no rise to them is counted.", "°C": [200, 300, 400], "forward": {"rev-vdW-DF2_zero_point_change_to_the_top_eV": 0.04, "rev-vdW-DF2_prefactor_over_the_top_at_300_°C_per_s": "5.7e+13", "log10_rate_constant_per_s": {"rev-vdW-DF2": [12.3, 12.6, 12.8], "r²SCAN+rVV10": [10.4, 11.0, 11.5], "optB88-vdW": [13.0, 13.1, 13.1], "RPBE": [13.0, 13.1, 13.1], "range": [2.6, 2.1, 1.6], "range_without_RPBE": [2.6, 2.1, 1.6]}}, "from_the_gas": {"about": "Of an ideal gas that is trapped at every collision, and then either leaves or takes this step, on 15 sites a nm². It assumes a free way to where the path begins, which may be a ready hole in the layer, so the real chance may be orders of magnitude lower.", "collisions_per_site_and_s_at_10_Pa": [4200.0, 3800.0, 3500.0], "log10_chance_per_collision_if_the_way_in_is_free": {"rev-vdW-DF2": [0.0, 0.0, 0.0], "r²SCAN+rVV10": [0.0, 0.0, 0.0], "optB88-vdW": [0.0, 0.0, 0.0], "RPBE": [-10.6, -9.8, -9.1], "range": [10.6, 9.8, 9.1], "range_without_RPBE": [0.0, 0.0, 0.0]}}}, "in_rev-vdW-DF2": {"apart": {"Rh(hfac)(CO)2*": "Rh to 5 Rh; C to 1 Rh (×4); O to 1 Rh"}, "along_the_path": {"before": {"eV_against_the_top_on_the_structures_mesh": -0.16, "parting_Rh1–C4_Å": 2.05, "bonded": "Rh to 3 Rh; C to 1 Rh (×2)"}, "top": {"eV_against_the_top_on_the_structures_mesh": 0.0, "parting_Rh1–C4_Å": 2.67, "bonded": "Rh to 3 Rh; C to 1 Rh (×2)"}, "after": {"eV_against_the_top_on_the_structures_mesh": -0.4, "parting_Rh1–C4_Å": 3.65, "bonded": "Rh to 3 Rh; C to 2 Rh (×2)"}}, "at_the_top": {"bonds_to_the_slab_Å": {"Rh1–Rh(s)": [2.65, 2.68, 2.69], "C2–Rh(s)": [1.96], "C4–Rh(s)": [1.85]}, "own_bonds_Å": {"Rh1–C2": 1.97, "C2–O3": 1.19, "C4–O5": 1.17, "Rh1–O6": 2.06, "O6–C7": 1.27, "C7–C8": 1.4, "C8–C10": 1.4, "Rh1–O11": 2.08, "C10–O11": 1.27, "C10–C12": 1.54, "C12–F13": 1.35, "C12–F14": 1.35, "C12–F15": 1.35, "C7–C16": 1.54, "C16–F17": 1.35, "C16–F18": 1.35, "C16–F19": 1.35}, "bader_charge_e": -0.73, "bader_charges_e": {"Rh1": 0.57, "C2": 0.82, "O3": -1.11, "C4": 0.86, "O5": -1.11, "O6": -1.05, "C7": 0.81, "C8": -0.04, "C10": 0.8, "O11": -1.07, "C12": 1.74, "F13": -0.64, "F14": -0.63, "F15": -0.61, "C16": 1.75, "F17": -0.64, "F18": -0.61, "F19": -0.64}, "work_function_eV": {"the_layer_alone": 3.9, "with_it": 4.68}, "wavenumbers_cm-1": "120i 21 23 35 39 40 43 48 70 76 88 102 112 125 165 169 210 228 236 245 251 256 316 339 367 388 425 439 443 480 483 485 505 524 563 573 656 683 715 734 789 795 924 1058 1073 1078 1109 1123 1127 1198 1262 1444 1507 1535 1788 1892 3139", "to_the_nearest_spectators_Å": ["F13–H(l) 2.16", "F19–H(l) 2.47", "C4–H(l) 2.87"]}}, "notes": ["Rh(hfac)(CO)2* is bound differently on the clean face (Rh to 5 Rh; C to 1 Rh (×4); O to 1 Rh), so the two faces' values are of unlike states.", "Where a top lies below the reactants or the products, the barrier is only the rise to the higher of those.", "In RPBE the reactant lies above the free molecule at this structure, so barriers and rates from that state mean little there."], "run_times": ["a search for a fragment's layers with the learned potential PET-MAD (200 atoms): 6,459 s on 16 vCPUs (Intel Xeon).", "anneals by molecular dynamics, and relaxations with a learned potential, and not DFT (140 atoms): 82 s on one shared H100.", "relaxations with a learned potential, and not DFT (140 atoms): 1 s on one shared H100.", "rev-vdW-DF2 relaxation of a slab in our DFT code, 4 runs (140 atoms): 157 to 216 s each on 16 vCPUs (AMD EPYC).", "rev-vdW-DF2 single point on a slab in our DFT code, with a search for lower electronic states, 4 runs (140 to 159 atoms): 280 to 828 s each on 16 vCPUs (AMD EPYC, Intel Xeon).", "a search for a fragment's poses with the learned potential PET-MAD (139 atoms): 3,197 s on 16 vCPUs (Intel Xeon).", "a search for a step's saddles with the learned potential PET-MAD, 2 runs (139 to 159 atoms): 1,406 to 2,813 s each on 16 vCPUs (AMD EPYC, Intel Xeon).", "a search for a fragment's poses among spectators with the learned potential PET-MAD (159 atoms): 2,956 s on 16 vCPUs (Intel Xeon).", "rev-vdW-DF2 search for a saddle and its ends in our DFT code, with the learned potential PET-MAD choosing the steps (159 atoms): 4,390 s on 16 vCPUs (Intel Xeon).", "r²SCAN+rVV10 single point on a slab in our DFT code, with a search for lower electronic states, 2 runs (140 to 159 atoms): 403 to 581 s each on 16 vCPUs (Intel Xeon).", "optB88-vdW single point on a slab in our DFT code, with a search for lower electronic states, 2 runs (140 to 159 atoms): 289 to 422 s each on 16 vCPUs (Intel Xeon).", "RPBE single point on a slab in our DFT code, with a search for lower electronic states, 2 runs (140 to 159 atoms): 126 to 213 s each on 16 vCPUs (Intel Xeon).", "rev-vdW-DF2 force constants of an adsorbate by finite differences in our DFT code, 4 runs (159 atoms): 1,295 to 2,284 s each on 16 vCPUs (AMD EPYC, Intel Xeon)."]}